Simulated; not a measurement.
{"formula": "GeSi", "space_group": "F-43m", "property": "point defect", "of": {"defect": "interstitial Ge"}, "method": {"name": "HSE06 supercell at one k-point, with the atoms held where r²SCAN left them after a search in PBEsol, and corrected for its size", "program": "VASP 6.6.1, with our DFT code for the band gap and the permittivities, and pydefect 0.10.1 for the correction", "known_error": "This sort of defect wasn't checked systematically, but donors' levels deeper than 0.1 eV were 0.3 eV from measured ones on average, and anion vacancies' 0.5 eV."}, "notes": ["Only the nearest neighbours are listed, so longer bonds may be left out."], "caution": "Some of these results are doubtful; see the notes after them.", "values": {"host_band_gap_eV": 1.1}, "structure": {"cell": {"a": 5.545}, "sites": [["Ge", "4a", 0, 0, 0], ["Si", "4c", 0.25, 0.25, 0.25]], "relaxed_in": "r²SCAN", "starting_structure": "a calculated one from the Materials Project"}, "ground_state": {"method": "r²SCAN", "program": "our DFT code", "energy_above_hull_meV_per_atom": 13, "magnetic_order": "none"}, "notes_on_the_results": {"notes": ["Charges from +4 to −2 were calculated, in a supercell of 54 atoms whose images lie 11.8 Å apart. There, at one mean-value k-point, away from Γ, VASP relaxed 32 defect structures with PBEsol, and then, with r²SCAN, the best at each charge that the defect held. A relaxation stops, often at its first step in the second functional, once it is predicted to gain under 4 meV more in the first or 8 meV in the second, and that gain is counted. One that runs out of steps may have up to 50 meV left. The size correction (after Kumagai and Oba) uses a static permittivity of 13.0.", "VASP then ran HSE06 on four of the defect's structures and on the perfect cell, with the atoms held. Those are the states that were stable in r²SCAN or might become so, and the hybrid hasn't tested any other charge. The valence-band top is the perfect cell's highest level, moved by r²SCAN's step from its k-point to the true top, and the gap of 1.1 eV is HSE06's by our DFT code.", "As the Fermi level rises through the gap, the defect's charge goes from +2 to 0. (+2/0) lies 0.48 eV above the valence-band top and 0.62 eV below the conduction-band bottom. It takes more than one electron at once (negative U), and there the charge +1 lies 0.23 eV higher. No negative state was found to be stable in the gap (though the crossing (0/−1) lies only 0.29 eV inside the conduction band).", "Counting from the valence-band top, the study from r²SCAN's energies, in the same gap, has (+2/0) at 0.41 eV.", "At a charge of +2, it has 4 Si at 2.50 to 2.54 Å and 6 Ge at 2.85 Å. At a charge of 0, it has 3 Ge at 2.42 to 2.62 Å and 4 Si at 2.53 to 2.91 Å, and one Si atom has moved 1.5 Å away from it.", "Another form of this crystal is 5 meV per atom lower, so this one may be unstable to a distortion that this supercell can't hold.", "The remaining notes are on the crystal's structure and ground state.", "At its size, the gap in r²SCAN is typically 20 to 40% too narrow, by our tests, and can be under half the real one."]}, "run_times": {"this_property": ["Our DFT code, r²SCAN single point (2 atoms, 6×6×6 k-mesh): 2 s on 4 vCPUs (AMD EPYC 9R05).", "Our DFT code, HSE06 single point with band energies (2 atoms, 7×7×7 k-mesh, bands at 2 k-points): 6 s on 16 vCPUs (AMD EPYC).", "Our DFT code, r²SCAN single point with band energies (2 atoms, 432 k-points, bands at 4 k-points): 3 s on 4 vCPUs (Intel Xeon 6975P-C).", "Our DFT code, r²SCAN DFPT Γ-point phonons, permittivity and Born charges with their ground state (2 atoms, 7×7×7 k-mesh, 10×10×10 k-mesh for the density and further k-points of its own for the field's response): 12 s on 4 vCPUs (Intel Xeon 6975P-C).", "pydefect, finite-size charge corrections, 32 runs: 2 to 4 s each on 4 vCPUs, summing to 80 s.", "Its runs, timed or not, include those on the perfect crystal, and the semilocal search for the defect's structures."]}}